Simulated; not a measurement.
{"formula": "Sc6Sb3As2Se", "space_group": "C2/m", "property": "relaxed structure and formation energy", "method": {"name": "r²SCAN", "program": "dft", "known_error": "On compounds other than oxides and halides in our tests, it missed measured formation enthalpies by 0.06 eV per atom and volumes by 1.6% on average. Its competing phases and elements may have used any of our builds. Put on one zero, their energies agreed within 0.13 meV per atom in nine of ten, but about one magnetic run in fifty ended in another state."}, "notes": ["A learned potential took the relaxation's first steps, and DFT finished it. No distortion of lower symmetry was looked for, except any that an order of spins or orbitals brings, so the crystal may be unstable against one.", "The values with spin–orbit coupling rest on a further run, with no atom moved. All the others leave it out.", "The hull is built from a list of measured and predicted phases of these elements, in the same method. Most of those were relaxed by a learned potential and then loosely by DFT, which in a few left the potential's cell as it was.", "In our tests the cohesive energies of 22 transition metals missed by 0.4 eV per atom on average, and a compound carries its elements' errors in proportion.", "The states at the Fermi level are averaged over about 0.1 eV.", "A label such as Sc1 counts that element's sites, in the structure's order.", "Our list of phases has no other structure of this formula, so none was compared."], "structure": {"cell": {"a": 17.549, "b": 3.997, "c": 8.059, "beta": 103.87}, "sites": [["Sc", "4i", 0.1659, 0, 0.5971], ["Sc", "4i", 0.1718, 0, 0.0719], ["Sc", "4i", 0.4941, 0, 0.253], ["Sb", "2a", 0, 0, 0], ["Sb", "4i", 0.3353, 0, 0.6668], ["As", "4i", 0.3334, 0, 0.1676], ["Se", "2c", 0, 0, 0.5]], "relaxed_in": "r²SCAN", "before_relaxation": {"source": "a calculated one from the Alexandria database", "space_group": "C2/m", "cell": {"a": 17.558, "b": 4.004, "c": 8.08, "beta": 103.95}, "sites": [["Sc", "4i", 0.1652, 0, 0.5972], ["Sc", "4i", 0.1716, 0, 0.0711], ["Sc", "4i", 0.4941, 0, 0.2545], ["Sb", "2a", 0, 0, 0], ["Sb", "4i", 0.335, 0, 0.667], ["As", "4i", 0.3333, 0, 0.1676], ["Se", "2c", 0, 0, 0.5]]}}, "values": {"formation_energy_eV_per_atom": -1.396, "energy_above_hull_meV_per_atom": 27, "cohesive_energy_eV_per_atom": 4.74, "band_gap_eV": 0.0, "states_at_fermi_level_per_eV_per_atom": 0.23, "unenhanced_sommerfeld_coefficient_mJ_per_K2_per_mol_of_atoms": 0.54, "density_g_per_cm3": 5.23, "volume_Å3_per_atom": 22.87, "magnetic_order": "none", "formation_energy_with_spin_orbit_eV_per_atom": -1.397, "band_gap_with_spin_orbit_eV": 0.0, "states_at_fermi_level_with_spin_orbit_per_eV_per_atom": 0.23, "dimensions_of_bonding": 3, "is_polar": false, "nearest_neighbours_Å": {"Sc–As": 2.74, "Sc–Se": 2.81, "Sc–Sb": 2.87}, "neighbours": {"Sc1": "2 As at 2.75 Å, 1 Se at 2.83 Å and 3 Sb (1 at 2.89 and 2 at 2.92 Å)", "Sc2": "3 As at 2.76 Å and 3 Sb at 2.93 Å", "Sc3": "1 As at 2.74 Å, 2 Se at 2.81 Å and 3 Sb (2 at 2.87 and 1 at 2.91 Å)", "Sb1 and Sb2": "6 Sc at 2.87 to 2.93 Å [octahedron, angles 85 to 94°]", "As": "6 Sc (1 at 2.74, 2 at 2.75 and 3 at 2.76 Å) [AsSc₆ octahedron, angles 87 to 93°]", "Se": "6 Sc (4 at 2.81 and 2 at 2.83 Å) [SeSc₆ octahedron, angles 87 to 93°]"}, "shortest_distances_of_other_pairs_Å": {"Sc–Sc": 3.79, "Sb–Sb": 3.98}, "lowest_mixture_of_other_formulas": [{"formula": "ScSb", "space_group": "Fm-3m", "share_of_atoms": 0.5, "formation_energy_eV_per_atom": -1.121, "structure_is_from": "the Materials Project"}, {"formula": "Sc3As2Se", "space_group": "Immm", "share_of_atoms": 0.5, "formation_energy_eV_per_atom": -1.724, "structure_is_from": "OQMD"}], "energy_above_that_mixture_meV_per_atom": 27}, "notes_on_the_results": {"notes": ["Through its 2 As and 1 Se, Sc1 shares edges with 3 Sc, and corners with 9 Sc (Sc–As/Se–Sc 92 to 180°). Through its 3 As, Sc2 shares edges with 3 Sc, and corners with 9 Sc (Sc–As–Sc 92 to 178°). Through its 1 As and 2 Se, Sc3 shares edges with 3 Sc, and corners with 9 Sc (Sc–As/Se–Sc 91 to 180°). That count leaves out Sb.", "The formation energy is relative to hcp Sc (ferromagnetic in r²SCAN, unlike the real metal; the moments lower that metal by about 40 meV per Sc atom), rhombohedral Sb, black As (not its usual form) and trigonal Se.", "No lower state came from starting with parallel spins."]}, "run_times": {"relaxation_and_ground_state": ["The learned potential PET-MAD, first guess at the structure, which DFT may not use (12 atoms): 11 s on 4 vCPUs (AMD EPYC).", "r²SCAN single point, 2 runs (12 atoms): 15 s (135 k-points, light settings) and 19 s (36 k-points, spin-polarised) on 4 vCPUs (AMD EPYC).", "r²SCAN single point, 3 runs (12 atoms): from 8 s (135 k-points, spin-polarised, light settings) to 13 s (405 k-points) on 16 vCPUs (AMD EPYC), summing to 32 s.", "r²SCAN relaxation (12 atoms, 135 k-points, 4 steps): 11 s on 16 vCPUs (AMD EPYC).", "r²SCAN single point with band energies (12 atoms, 200 k-points, bands at 239 k-points): 19 s on 16 vCPUs (AMD EPYC).", "r²SCAN single point with density of states (12 atoms, 80 k-points, 640-point k-mesh for the density of states): 14 s on 16 vCPUs (AMD EPYC).", "r²SCAN+SOC single point with density of states (12 atoms, 80 k-points, 640-point k-mesh for the density of states): 49 s on 16 vCPUs (AMD EPYC).", "Together these used 36 vCPU-minutes."]}}